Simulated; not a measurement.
{"material": "amorphous SiO₂/largely crystalline HfO₂ with an oxide layer of 75% Zr and 25% Mg", "family": "dipole layers between amorphous silica and largely crystalline hafnia", "design": {"dopant": "Mg", "codopant": "Zr", "share": 75}, "added_cations_1e14_per_cm2": {"Mg": 1.81, "Zr": 5.44}, "method": "Learned potentials made this structure. NEP89 quenched the two films, and PET-MAD relaxed them, and then, with every mass set to 25 u, melted the middle of the stack at 5000 K, held it at 3200 K for 4.5 ps, cooled it to 1400 K in 9 ps and then to 100 K, and relaxed it. r²SCAN at 500 eV (PAW, Γ point, dipole correction) then relaxed it for up to 12 steps, towards 0.12 eV/Å. Atoms tagged 0 stayed where the potentials put them, and those tagged 2 moved as one body. The undoped stacks' and crystalline oxides' values were calculated beforehand in the DFT code, with the same PAW files. A threshold shift is the vacuum step of a blank, which is the same stack with a layer of HfO₂, less this stack's.", "check_against_measurements": "This method missed its check: for six elements, differences between mean shifts were 0.32 V off, where 0.25 was allowed and predicting no change gives 0.44. That supports a large change's direction, and not its size. The other quantities are unchecked. No measured shift was compared for Zr.", "limits": "There is no silicon channel, gate metal or fixed charge, and the layer was put at the interface by hand. The potentials have no explicit long-range electrostatics. PET-MAD's energies favour large dipoles more than r²SCAN's do, so it probably exaggerates differences between layers. The slab's free faces can set its gap. The melt's height is fixed by an assumed volume for each oxide, which the added thickness mostly repeats.", "note": "This is one small glass. Its step scatters from glass to glass by 0.6 to 1.2 V, depending on the layer, so only the mean of many is a prediction. A state's shares are as the DFT code divides it among the atoms, and another division would give other shares.", "zero_of_the_shifts": "The blank only adds HfO₂ to HfO₂, which should shift nothing, yet its vacuum step lies 0.26 ± 0.05 V from that of the stack with no layer, for an unknown cause. So the zero of these shifts is unsure by about that much, and those from the blank were mostly more negative than the measured ones. This layer's mean shift is negative from the blank and positive from the stack with no layer, so the calculation doesn't show which way it moves a threshold.", "threshold_shift_of_all_cells_V": {"mean": -0.092, "standard_error": 0.061, "cells": 128, "mean_from_the_stack_with_no_layer": 0.173}, "r2SCAN": {"vacuum_step_hafnia_less_silica_eV": -1.259, "slab_gap_eV": 4.206, "highest_filled_state_shares": {"Si": 0.02, "O": 0.95, "Hf": 0.03, "Mg": 0.0, "Zr": 0.01}, "lowest_empty_state_shares": {"Si": 0.0, "O": 0.39, "Hf": 0.6, "Mg": 0.0, "Zr": 0.0}, "threshold_shift_V": -0.357, "largest_force_left_eV_per_angstrom": 0.659, "dopants": {"Mg": {"effective_coordination_number": 3.7, "oxygen_bond_angstrom": 2.01, "share_of_its_oxygens_on_Si": 0.88, "share_of_its_oxygens_on_Hf": 0.38}, "Zr": {"effective_coordination_number": 5.16, "oxygen_bond_angstrom": 2.066, "share_of_its_oxygens_on_Si": 0.42, "share_of_its_oxygens_on_Hf": 0.62}}, "Si_O_Si_bridges": 38, "oxygens_on_one_Si": 20, "O_O_bonds": 0}, "structure_from_the_learned_potentials": {"cell_angstrom": [10.5, 10.5, 29.0], "elements": "Si O Si O O O O O O Si O O O O Si Si O Si O Si O O O O Si O Si Si O O Si O O Si Si Si O O O Si O Si O O O Si Si Si Si O O O O O O O O O O O Si Si O O Si O O Si O O O O Hf O O O O O O O O O O O Hf Hf Hf O Hf O O O O O Hf Hf O O Hf O Hf O O O Hf O O O O Hf Hf O O Hf O O O O Hf Hf O O Hf Hf O O Hf O O Hf O O O Hf Hf O O O Hf O Hf O Hf O O O Mg Zr Zr Zr O O Mg O O Zr O O O O O O O Zr O Zr", "tags": "1110101011001010111000011000011000001001101011011110011011100010000111001111212221121112122211122121222212112221222121112112111221111221122122221111111111111111111111", "positions_angstrom": [[2.902, 9.759, 11.293], [10.149, 1.126, 10.227], [0.104, 6.619, 15.876], [9.895, 1.526, 6.213], [6.565, 6.538, 14.945], [2.95, 8.216, 5.491], [0.63, 5.207, 16.444], [3.954, 6.67, 8.916], [8.929, 0.223, 12.453], [8.733, 0.804, 11.026], [7.539, 0.433, 5.444], [5.524, 9.154, 5.416], [1.072, 7.133, 11.892], [8.316, 4.594, 7.856], [5.194, 8.27, 12.118], [4.426, 3.384, 8.739], [4.186, 2.632, 12.565], [7.085, 5.129, 8.815], [2.019, 2.378, 10.544], [0.412, 2.685, 6.756], [1.203, 8.597, 7.402], [1.874, 0.763, 8.38], [1.94, 2.366, 6.34], [7.029, 6.707, 8.887], [8.312, 5.396, 11.565], [10.326, 4.081, 6.191], [7.068, 9.426, 5.886], [8.041, 10.284, 8.486], [0.317, 2.795, 8.385], [5.385, 8.354, 10.416], [9.923, 1.467, 16.633], [9.375, 7.399, 7.436], [2.1, 6.208, 6.985], [9.219, 7.242, 5.819], [4.06, 9.236, 6.145], [2.875, 1.327, 7.19], [9.977, 2.786, 17.586], [3.12, 4.274, 8.41], [8.546, 5.795, 5.494], [5.182, 6.094, 14.122], [3.752, 8.918, 12.423], [1.636, 7.568, 6.212], [6.456, 8.94, 12.853], [5.764, 4.244, 8.385], [7.277, 4.704, 10.429], [3.523, 2.142, 11.212], [8.265, 1.59, 6.321], [4.196, 8.232, 9.183], [0.414, 6.62, 10.538], [4.649, 2.956, 10.272], [7.903, 10.042, 10.073], [0.289, 7.352, 5.286], [3.415, 0.221, 6.146], [9.77, 5.497, 10.849], [2.908, 8.867, 9.928], [9.588, 9.929, 8.15], [9.012, 6.609, 15.484], [3.777, 0.564, 10.95], [9.177, 1.549, 15.296], [7.849, 1.303, 7.9], [10.303, 8.498, 8.2], [2.657, 5.803, 8.46], [1.474, 5.95, 9.53], [7.112, 9.356, 7.518], [8.732, 4.411, 6.312], [4.313, 8.902, 7.697], [8.168, 8.371, 5.285], [0.954, 1.73, 9.443], [3.974, 6.686, 15.008], [10.271, 7.932, 9.737], [4.19, 2.051, 7.836], [7.878, 3.098, 5.82], [7.854, 7.948, 14.014], [1.206, 6.969, 14.714], [0.735, 5.832, 19.847], [2.359, 9.013, 18.216], [0.704, 4.212, 23.714], [9.643, 8.621, 13.794], [4.206, 4.213, 23.714], [0.705, 9.462, 23.715], [9.457, 1.803, 21.705], [4.236, 0.682, 20.109], [0.584, 8.307, 19.854], [7.706, 9.461, 23.714], [7.49, 9.785, 17.441], [0.44, 4.448, 18.272], [5.814, 7.053, 19.604], [4.207, 9.461, 23.715], [2.429, 7.383, 19.588], [5.956, 9.779, 21.895], [5.954, 1.806, 21.705], [9.457, 9.778, 21.894], [3.083, 1.031, 17.917], [6.66, 2.027, 13.654], [0.976, 8.534, 13.289], [2.455, 8.311, 23.286], [4.202, 7.021, 23.652], [5.341, 4.526, 13.779], [9.457, 3.062, 23.287], [4.456, 4.084, 16.377], [4.206, 5.646, 22.184], [7.708, 4.212, 23.715], [7.708, 7.02, 23.655], [4.207, 1.772, 23.662], [9.453, 7.001, 19.552], [2.456, 4.53, 21.896], [4.182, 8.392, 19.901], [2.078, 9.355, 14.856], [9.457, 4.526, 21.892], [5.956, 3.061, 23.288], [9.457, 8.31, 23.286], [6.064, 0.702, 17.946], [0.706, 7.02, 23.659], [4.207, 0.399, 22.189], [2.45, 7.057, 21.701], [4.49, 3.138, 19.4], [0.707, 1.771, 23.661], [2.978, 6.485, 17.812], [4.108, 4.726, 18.125], [0.358, 9.576, 18.308], [2.458, 1.809, 21.707], [4.161, 5.862, 20.038], [9.373, 1.912, 19.585], [2.456, 3.063, 23.29], [6.148, 8.594, 18.317], [0.69, 0.535, 19.765], [2.523, 2.125, 19.525], [5.957, 4.529, 21.897], [5.957, 7.054, 21.703], [6.16, 1.944, 19.607], [7.644, 6.358, 20.142], [2.327, 3.734, 18.244], [7.751, 3.076, 19.382], [7.707, 0.396, 22.188], [0.706, 5.648, 22.185], [8.924, 8.6, 18.419], [4.0, 1.593, 15.109], [7.706, 1.77, 23.657], [0.708, 0.398, 22.188], [7.565, 9.449, 15.496], [7.708, 5.645, 22.186], [9.459, 7.054, 21.703], [5.956, 8.311, 23.285], [2.457, 9.782, 21.898], [7.96, 6.947, 11.99], [4.095, 9.383, 16.468], [7.443, 7.955, 10.291], [2.817, 0.412, 15.954], [7.543, 5.45, 16.653], [5.434, 2.977, 15.055], [7.14, 3.717, 16.097], [5.131, 6.732, 12.617], [8.062, 0.706, 14.05], [0.57, 3.054, 19.877], [1.48, 9.982, 11.954], [6.408, 3.137, 12.03], [0.806, 0.594, 16.678], [9.117, 5.586, 18.106], [9.148, 0.529, 17.83], [7.746, 0.595, 20.117], [7.948, 4.363, 12.729], [0.534, 7.825, 16.939], [5.992, 5.785, 17.995], [2.731, 7.755, 16.106], [7.605, 1.968, 10.961], [4.347, 9.88, 18.504]]}, "structure_after_r2SCAN": {"cell_angstrom": [10.5, 10.5, 29.0], "elements": "Si O Si O O O O O O Si O O O O Si Si O Si O Si O O O O Si O Si Si O O Si O O Si Si Si O O O Si O Si O O O Si Si Si Si O O O O O O O O O O O Si Si O O Si O O Si O O O O Hf O O O O O O O O O O O Hf Hf Hf O Hf O O O O O Hf Hf O O Hf O Hf O O O Hf O O O O Hf Hf O O Hf O O O O Hf Hf O O Hf Hf O O Hf O O Hf O O O Hf Hf O O O Hf O Hf O Hf O O O Mg Zr Zr Zr O O Mg O O Zr O O O O O O O Zr O Zr", "tags": "1110101011001010111000011000011000001001101011011110011011100010000111001111212221121112122211122121222212112221222121112112111221111221122122221111111111111111111111", "positions_angstrom": [[2.793, 9.748, 11.323], [10.296, 0.914, 10.17], [-0.5, 6.012, 15.507], [9.895, 1.526, 6.213], [5.939, 6.017, 14.906], [2.95, 8.216, 5.491], [0.046, 4.574, 16.003], [3.954, 6.67, 8.916], [9.191, -0.343, 12.328], [8.973, 0.533, 11.017], [7.539, 0.433, 5.444], [5.524, 9.154, 5.416], [0.858, 7.224, 11.865], [8.316, 4.594, 7.856], [5.136, 8.341, 12.051], [4.426, 3.384, 8.739], [3.381, 2.507, 12.717], [7.089, 5.11, 8.802], [1.914, 2.487, 10.444], [0.412, 2.685, 6.756], [1.203, 8.597, 7.402], [1.874, 0.763, 8.38], [1.94, 2.366, 6.34], [6.998, 6.675, 8.913], [8.373, 5.315, 11.487], [10.326, 4.081, 6.191], [7.068, 9.426, 5.886], [8.041, 10.284, 8.486], [0.317, 2.795, 8.385], [5.342, 8.396, 10.364], [9.308, 0.745, 16.242], [9.375, 7.399, 7.436], [2.1, 6.208, 6.985], [9.219, 7.242, 5.819], [4.06, 9.236, 6.145], [2.875, 1.327, 7.19], [9.313, 2.091, 17.175], [3.12, 4.274, 8.41], [8.546, 5.795, 5.494], [4.783, 5.734, 13.771], [3.745, 9.007, 12.419], [1.636, 7.568, 6.212], [6.469, 8.957, 12.697], [5.764, 4.244, 8.385], [7.35, 4.588, 10.369], [3.311, 2.148, 11.197], [8.265, 1.59, 6.321], [4.134, 8.245, 9.178], [0.38, 6.613, 10.488], [4.559, 2.961, 10.352], [7.923, 9.973, 10.059], [0.289, 7.352, 5.286], [3.415, 0.221, 6.146], [9.794, 5.431, 10.735], [2.838, 8.832, 9.955], [9.588, 9.929, 8.15], [8.4, 5.98, 15.179], [3.607, 0.587, 10.885], [8.485, 0.864, 14.948], [7.849, 1.303, 7.9], [10.303, 8.498, 8.2], [2.657, 5.803, 8.46], [1.508, 5.977, 9.551], [7.112, 9.356, 7.518], [8.732, 4.411, 6.312], [4.313, 8.902, 7.697], [8.168, 8.371, 5.285], [0.962, 1.716, 9.388], [3.353, 6.099, 14.408], [10.23, 7.924, 9.715], [4.19, 2.051, 7.836], [7.878, 3.098, 5.82], [7.348, 7.467, 14.072], [0.487, 6.567, 14.336], [0.107, 5.064, 19.432], [1.725, 8.29, 17.918], [0.033, 3.412, 23.321], [8.992, 8.409, 14.072], [3.535, 3.412, 23.321], [0.034, 8.661, 23.321], [8.786, 1.003, 21.312], [3.558, -0.054, 19.753], [-0.052, 7.546, 19.516], [7.034, 8.66, 23.32], [6.839, 9.144, 17.394], [-0.195, 3.729, 17.806], [5.136, 6.242, 19.238], [3.536, 8.66, 23.321], [1.771, 6.608, 19.194], [5.285, 8.978, 21.501], [5.283, 1.005, 21.312], [8.786, 8.977, 21.5], [2.433, 0.304, 17.59], [6.223, 1.681, 13.194], [0.196, 8.638, 13.074], [1.784, 7.51, 22.892], [3.531, 6.22, 23.259], [5.173, 4.29, 13.108], [8.786, 2.261, 22.894], [3.671, 3.533, 15.776], [3.535, 4.846, 21.791], [7.037, 3.411, 23.322], [7.037, 6.219, 23.262], [3.536, 0.971, 23.268], [8.816, 6.236, 19.186], [1.784, 3.73, 21.503], [3.505, 7.596, 19.591], [1.53, 8.816, 14.545], [8.786, 3.725, 21.499], [5.285, 2.26, 22.894], [8.786, 7.51, 22.892], [5.315, -0.022, 17.668], [0.035, 6.219, 23.265], [3.536, -0.402, 21.796], [1.779, 6.256, 21.307], [3.838, 2.412, 18.94], [0.036, 0.97, 23.267], [2.391, 5.792, 17.351], [3.431, 3.997, 17.626], [-0.26, 8.831, 17.978], [1.787, 1.008, 21.313], [3.456, 5.062, 19.622], [8.746, 1.185, 19.196], [1.785, 2.262, 22.896], [5.492, 7.859, 18.109], [0.044, -0.209, 19.446], [1.873, 1.41, 19.152], [5.286, 3.728, 21.503], [5.286, 6.254, 21.309], [5.473, 1.238, 19.244], [6.989, 5.56, 19.747], [1.679, 2.979, 17.795], [7.105, 2.323, 19.061], [7.036, -0.404, 21.794], [0.034, 4.847, 21.791], [8.301, 7.881, 18.165], [3.717, 0.776, 14.772], [7.035, 0.969, 23.263], [0.036, -0.402, 21.794], [6.801, 8.701, 15.525], [7.037, 4.845, 21.792], [8.788, 6.253, 21.309], [5.285, 7.511, 22.891], [1.786, 8.982, 21.504], [7.908, 6.81, 11.91], [3.448, 8.664, 16.148], [7.383, 7.922, 10.304], [2.337, -0.191, 15.64], [6.89, 4.736, 16.313], [4.593, 2.504, 14.366], [6.359, 3.136, 15.544], [5.159, 6.809, 12.58], [7.573, 0.139, 13.486], [-0.08, 2.334, 19.464], [1.376, 9.967, 11.981], [6.663, 3.076, 11.937], [0.227, -0.05, 16.25], [8.509, 4.84, 17.723], [8.598, -0.192, 17.473], [7.081, -0.218, 19.667], [8.11, 4.249, 12.666], [-0.084, 7.11, 16.678], [5.316, 4.986, 17.63], [2.119, 7.067, 15.638], [7.996, 1.799, 11.14], [3.683, 9.092, 18.205]]}, "run_times": ["melt and quench of 2 cells with the learned potential PET-MAD, 64 runs (166 atoms): 2,265 to 5,915 s each on 4 vCPUs (AMD EPYC, Intel Xeon).", "r²SCAN relaxation, 128 runs (166 atoms): 116 to 1,186 s each on 16 vCPUs (AMD EPYC, Intel Xeon).", "HSE06 single point, 4 runs (166 atoms): 663 to 795 s each on 16 vCPUs (AMD EPYC, Intel Xeon)."]}